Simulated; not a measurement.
{"formula": "CeWO4Cl", "space_group": "P2_1/c", "property": "relaxed structure and ground state", "method": {"name": "MS2", "program": "VASP 6.6.1", "in_general": "The crystal is relaxed with density functional theory in VASP, a plane-wave PAW code, using MS2, a meta-GGA functional, with spin. DFT starts from a learned potential's guess (PET-MAD or PET-OMat) where that lies near the starting structure, and from the starting structure too where the guess goes far. A few collinear magnetic orders are tried wherever a moment survives, and the relaxation keeps the starting symmetry unless such an order lowers it. All this is at 0 K, for perfectly ordered crystals, without zero-point energy, spin–orbit coupling, a Hubbard U or long-range dispersion forces. VASP gives the energies, forces and stresses, and our own optimiser moves the atoms and the cell, with the stress corrected for the finite cutoff. In our tests, runs on one structure settled in states up to 0.17 eV per atom apart, and volumes were up to 8% too small."}, "notes": ["Ce's 4f electrons are in the valence. Functionals often place such levels poorly, and we haven't tested MS2 on them."], "values": {"volume_Å3_per_atom": 15.75, "density_g_per_cm3": 6.38, "formation_energy_eV_per_atom": -2.643, "band_gap_eV": 0.74, "least_direct_gap_eV": 0.74, "magnetic_order": "ferromagnetic", "net_spin_moment_μB_per_formula_unit": 1.0, "largest_atomic_spin_moment_μB": 0.94}, "structure": {"cell": {"a": 19.621, "b": 5.946, "c": 7.709, "beta": 101.3}, "sites": [["Ce", "4e", 0.105, 0.1921, 0.178], ["Ce", "4e", 0.395, 0.6925, 0.5741], ["W", "4e", 0.1771, 0.7486, 0.4883], ["W", "4e", 0.323, 0.2482, 0.8122], ["O", "4e", 0.1327, 0.0203, 0.474], ["O", "4e", 0.1353, 0.0154, 0.9095], ["O", "4e", 0.1697, 0.6849, 0.7159], ["O", "4e", 0.2323, 0.2467, 0.2425], ["O", "4e", 0.2679, 0.7414, 0.0099], ["O", "4e", 0.3299, 0.1837, 0.047], ["O", "4e", 0.3652, 0.5148, 0.2755], ["O", "4e", 0.3674, 0.52, 0.8417], ["Cl", "4e", 0.0097, 0.732, 0.6311], ["Cl", "4e", 0.4902, 0.2325, 0.1212]], "relaxed_in": "MS2", "starting_structure": "a measured one from the Crystallography Open Database", "before_relaxation": {"space_group": "Pc", "cell": {"a": 19.606, "b": 5.895, "c": 7.801, "beta": 101.47}, "sites": [["Ce", "2a", 0, 0.0523, 0], ["Ce", "2a", 0.2076, 0.447, 0.8499], ["Ce", "2a", 0.5, 0.0542, 0.7458], ["Ce", "2a", 0.7077, 0.4475, 0.1028], ["W", "2a", 0.2817, 0.0029, 0.1087], ["W", "2a", 0.4254, 0.4984, 0.9294], ["W", "2a", 0.7819, 0.0014, 0.9141], ["W", "2a", 0.9262, 0.497, 0.7389], ["O", "2a", 0.2398, 0.276, 0.586], ["O", "2a", 0.2408, 0.2702, 0.1498], ["O", "2a", 0.2746, 0.0764, 0.8788], ["O", "2a", 0.335, 0.494, 0.9282], ["O", "2a", 0.3714, 0.008, 0.673], ["O", "2a", 0.4269, 0.4361, 0.705], ["O", "2a", 0.47, 0.243, 0.0193], ["O", "2a", 0.4741, 0.2338, 0.4542], ["O", "2a", 0.7403, 0.2711, 0.8424], ["O", "2a", 0.7413, 0.2776, 0.3952], ["O", "2a", 0.7705, 0.0649, 0.1379], ["O", "2a", 0.834, 0.487, 0.669], ["O", "2a", 0.8715, 0.028, 0.4291], ["O", "2a", 0.9343, 0.4565, 0.9679], ["O", "2a", 0.9731, 0.239, 0.2623], ["O", "2a", 0.9741, 0.2463, 0.7056], ["Cl", "2a", 0.0917, 0.4903, 0.0445], ["Cl", "2a", 0.1145, 0.0108, 0.8077], ["Cl", "2a", 0.5919, 0.4882, 0.7957], ["Cl", "2a", 0.615, 0.0153, 0.0579]]}}, "measured": ["The calculation began from the structure of COD 7714752 (Jiao et al., Dalton Transactions, 2023, doi:10.1039/d3dt03640e)."], "notes_on_the_results": {"notes": ["Relaxed CeWO₄Cl: space group P2_1/c, 56 atoms in the primitive cell, 15.75 Å³ per atom, 6.38 g/cm³", "The crystal began in space group Pc with 56 atoms in the primitive cell, and ended within 0.03 Å of this higher symmetry.", "Neighbours: Ce1 and Ce2 have 6 O at 2.46 to 2.56 Å and 3 Cl at 2.95 to 3.12 Å [1 more Cl at 3.88 Å]. W1 and W2 have 5 O (4 at 1.76 to 1.83 and 1 at 2.11 Å) [WO₅ trigonal bipyramid]. O1, O2, O7 and O8 have 1 W at 1.82 to 1.83 Å and 2 Ce at 2.46 to 2.50 Å. O3 and O6 have 2 W (1 at 1.83 and 1 at 2.11 Å) (156° apart) and 1 Ce at 2.56 Å. O4 and O5 have 1 W at 1.76 Å and 1 Ce at 2.47 to 2.48 Å. Cl1 and Cl2 have 3 Ce at 2.95 to 3.12 Å. The shortest Ce–W distance is 3.44 Å, W–W 3.85 Å and Ce–Ce 3.91 Å.", "DFT ends in this structure from the starting structure.", "Formation energy: −2.643 eV per atom, from fcc Ce (space group Fm-3m), bcc W (space group Im-3m), O₂ molecules and Cl₂ molecules.", "Magnetism: undecided, since a doubled cell would be over our limit of 80 atoms, and so no order that alternates from cell to cell was tried. The results here are for the lowest order that was found without doubling the cell, which is ferromagnetic, with a net moment of 1.00 μB per formula unit (μ₀M = 0.106 T). There too, the lowest states are too close to rank with confidence. The moments within atomic spheres, whose radii are about 0.4 of each atom's shortest bond and so grow with it, are Ce2 0.94, Ce1 0.93 μB.", "This is the lowest state found from six collinear starts. On the structure relaxed from parallel spins, rougher runs with fewer k-points give the states these energies in meV per Ce, by the share of pairs that are opposed: parallel, 0; none of Ce2–Ce2 at 3.92 Å, none of Ce1–Ce1 at 5.03 Å and all of Ce1–Ce2 at 6.33 Å, 0.0; none of Ce2–Ce2 at 3.92 Å, all of Ce1–Ce1 at 5.03 Å and none of Ce1–Ce2 at 6.33 Å, +0.1; all of Ce2–Ce2 at 3.92 Å, all of Ce1–Ce1 at 5.03 Å and all of Ce1–Ce2 at 6.33 Å, +0.4. With each relaxed and with the full k-points, the best other state lies 0.1 meV per Ce higher. In the rougher runs, an opposed order at +0.4 meV per Ce has a gap in MS2 that is 0.06 eV wider than parallel spins'. The list leaves out further states, from +0.1 up.", "Band gap (MS2): 0.74 eV, direct, at Γ. Both edges belong to the majority spin."]}, "run_times": {"this_calculation": ["The learned potential PET-MAD, first guess at the structure, which DFT may not use (56 atoms): 25 s on 4 vCPUs (AMD EPYC).", "VASP, MS2 single point, 8 runs (56 atoms, light settings): from 58 min (9 k-points, spin-polarised) to 4.5 h (12 k-points) on 16 vCPUs, summing to 18 h.", "VASP, MS2 single point (56 atoms, 32 k-points, spin-polarised): 5.5 h on 32 vCPUs (AMD EPYC).", "The learned potential PET-OMat, finite-difference Hessian to precondition DFT's relaxation, 7 runs (56 atoms): 23 to 45 s each on 4 vCPUs, summing to 3.5 min.", "VASP, MS2 relaxation, unfinished (56 atoms, 32 k-points, spin-polarised): 5.0 h on 32 vCPUs (AMD EPYC).", "VASP, MS2 relaxation, 6 runs (56 atoms, spin-polarised): from 4.1 h (12 k-points, 8 steps) to 8.9 h (32 k-points, 3 steps) on 32 vCPUs, summing to 39 h.", "VASP, MS2 single point, unfinished, 2 runs (56 atoms, 48 k-points, spin-polarised): 10 h each on 32 vCPUs (AMD EPYC).", "VASP, MS2 single point with band energies (56 atoms, 32 k-points, bands at 71 k-points, spin-polarised): 7.9 h on 32 vCPUs (AMD EPYC).", "Together these used 2763 vCPU-hours."]}}